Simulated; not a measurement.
{"formula": "Sr3InP3", "space_group": "Pnma", "property": "surface energy and band edges", "of": {"face": "(1 0 0)", "termination": "P, with Sr at 0.20 Å beneath it as cut"}, "method": {"name": "r²SCAN+rVV10 on a slab, with HSE06 for the band edges that are marked so", "program": "dft", "known_error": "In our tests on ten faces, ionisation energies were on average 0.4 eV off in HSE06 and 0.8 in r²SCAN, and up to 1.1 and 1.7 too low (MgO), and seven faces' affinities 0.3 and 0.4 eV off on average, and up to 0.9 and 1.2; the surface energy is untested."}, "notes": ["Those differ slightly, which adds to the error of any difference between the runs, and can by itself fail a check.", "The slab is bare and stoichiometric. A learned potential (PET-OMat) chose its cut and starting positions, from which r²SCAN+rVV10 relaxed it, with its middle held. A reconstruction may have been missed."], "caution": "The crystal's structure or ground state is in some doubt; see the notes after the results.", "structure": {"cell": {"a": 12.818, "b": 4.324, "c": 13.825}, "sites": [["Sr", "4c", 0.0737, 0.25, 0.1045], ["Sr", "4c", 0.2742, 0.25, 0.2935], ["Sr", "4c", 0.3562, 0.25, 0.003], ["In", "4c", 0.0526, 0.25, 0.7018], ["P", "4c", 0.0467, 0.25, 0.3564], ["P", "4c", 0.0952, 0.25, 0.885], ["P", "4c", 0.2416, 0.25, 0.6281]], "relaxed_in": "r²SCAN+rVV10", "starting_structure": "a measured one from the Crystallography Open Database", "slab": {"atoms": 56, "thickness_A": 25.6, "surface_cell": {"a": 4.32, "b": 13.82, "gamma": 90.0}}}, "values": {"surface_energy_J_per_m2": 0.61, "ionisation_energy_eV": 3.22, "electron_affinity_eV": 2.15, "ionisation_energy_hse06_eV": 3.4, "electron_affinity_hse06_eV": 1.97, "gap_at_face_eV": 1.06, "tensile_surface_stress_averaged_over_directions_N_per_m": 0.7, "outer_atoms_move_out_from_slab_middle_A": {"P": -0.06}}, "ground_state": {"method": "r²SCAN+rVV10", "program": "dft", "energy_above_hull_meV_per_atom": 0, "magnetic_order": "none"}, "notes_on_the_results": {"notes": ["The cut breaks 10.0 Sr–P (3.04 to 3.22 Å) bonds per nm², besides 3.3 Sr–P (3.72 Å) contacts, for the two new faces together.", "The remaining notes are on the crystal's structure and ground state.", "Learned potentials relaxed some other structures of this formula and put them higher, and DFT didn't calculate them, so one may still be lower.", "At its size, the gap in r²SCAN+rVV10 is typically 20 to 40% too narrow, by our tests, and can be under half the real one."]}, "run_times": {"this_property": ["The learned potential PET-OMat, first guess at the structure, which DFT may not use (28 atoms): 11 s on 4 vCPUs (AMD EPYC).", "The learned potential PET-OMat, screening and relaxations of candidate slabs, 3 runs (at most 128 atoms): from 84 s (1 face) to 8.8 min (13 faces) on 16 vCPUs (AMD EPYC), summing to 13 min.", "r²SCAN+rVV10 relaxation in a fixed cell, 6 runs (cell with vacuum): from 26 s (28 atoms, 8 k-points, 5 steps) to 2.4 min (84 atoms, 12 k-points, 6 steps) on 16 vCPUs (AMD EPYC), summing to 6.2 min.", "r²SCAN+rVV10 single point, 10 runs: from 13 s (28 atoms, 8 k-points, cell with vacuum) to 77 s (84 atoms, 14 k-points, cell with vacuum) on 16 vCPUs (AMD EPYC), summing to 4.9 min.", "r²SCAN+rVV10 single point, 2 runs (28 atoms): 27 s (20 k-points) and 32 s (3 k-points, cell with vacuum) on 4 vCPUs (AMD EPYC).", "r²SCAN+rVV10 single point with band energies, 4 runs: from 10 s (28 atoms, 24 k-points, bands at 1 k-point) to 3.6 min (84 atoms, 14 k-points, bands at 15 k-points, cell with vacuum) on 16 vCPUs (AMD EPYC), summing to 6.9 min.", "r²SCAN+rVV10 single point with band energies (28 atoms, 12 k-points, bands at 1 k-point): 21 s on 4 vCPUs (AMD EPYC).", "HSE06 single point (28 atoms, 12 k-points): 26 s on 32 vCPUs (AMD EPYC).", "HSE06 single point, 3 runs (cell with vacuum): from 2.7 min (28 atoms, 3 k-points) to 34 min (56 atoms, 4 k-points) on 16 vCPUs (AMD EPYC), summing to 49 min.", "Together these used 22 vCPU-hours.", "These runs were for 3 cuts of its faces together."]}}